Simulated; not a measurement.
{"property": "charge levels of a point defect", "host": "Hf₀.₅Zr₀.₅O₂ in hafnia's polar orthorhombic form, with Hf and Zr in alternate (001) planes", "formula": "HfZrO4", "space_group": "Pc", "defect": "Ta on a site of Hf", "symbol": "Ta_Hf", "method": "The defects' values and the gaps are calculated by DFT, and not measured. The main ones are the hybrid HSE06's, with PBE0's and r²SCAN's beside them where those were obtained. The program is the DFT code, a plane-wave PAW code, at 420 eV, with one mean-value k-point in each supercell. In every functional the cell is held at r²SCAN's lattice, and the host's sites and the distances between them are r²SCAN's. At each charge r²SCAN relaxed many starts in the small cell (sites, bonds made or broken, spins and random moves), and the best of those in the main cell. HSE06 then relaxed the best few at the charges that might be stable, with further starts where a carrier might settle on one atom. PBE0, whose gap is wider, relaxed HSE06's lowest states again. Charged cells have Kumagai and Oba's correction (Phys. Rev. B 89, 195205), by our own code, with the static permittivity. Band edges are the perfect crystal's in the same functional, a hybrid's from a coarse mesh plus r²SCAN's change to a fine one, and they aren't shifted to the measured gap. As a check of the size, r²SCAN's lowest structures were relaxed again in the large cell. There is no spin–orbit coupling, dispersion term or vibrational energy. Each run's spin is collinear and fixed. Open shells with no net spin were tried only on dangling bonds in a covalent crystal, or where some moments had turned over by themselves. Holes on separate anions were mostly tried only with parallel spins, so their net spin is undecided.", "known_error": "Against 60 measured levels of pairs, most of them in Si and none a deep one in an oxide, this method's HSE06 missed by 0.09 eV on average and by at most 0.42, so close levels or spins may be in the wrong order, and 14 of the 60 came out metastable or at or beyond a band's edge. Against 18 measured binding energies HSE06 missed by 0.21 eV on average and by at most 0.74, nearly always binding too strongly. Other functionals' values weren't checked against measurements. Levels in wide-gap oxides and nitrides are probably less sure, since they move with the share of exact exchange. The large cell moved about 95% of r²SCAN's levels and bindings by 0.09 eV or less, though it tends to move a layered host's further. Searching 61 defects again, with three times the random moves, found a lower state in HSE06 for 5 of them, by 0.2 to 0.5 eV, and at 7 of 183 stable charges.", "definitions": "Each charge has the lowest sites, shape and spin that were found for it, so a level may join states on unlike sites. Levels are thermodynamic. Stable charges, structures and unlabelled values are HSE06's. A level at or just beyond an edge is of a localised state, and may lie inside the real gap, above all where HSE06's is too narrow. Another functional's values are for the same charges, from its own valence band, and may lie outside its own gap. They're left out where no such state was obtained in it, or its lowest isn't counted. A state isn't counted if a carrier has over 30% of its weight spread on the far half of the atoms, so shallow, hydrogen-like levels are missing, and such a donor or acceptor shows as charged across the gap. Nor is one in which the host breaks down at an extreme charge, by joining its anions with more holes than the parts bring or by further atoms leaving their sites, though most that have a milder charge's shape do count, as do most pairs with v_O at +2. Such states weren't searched in full. A state's energy is its cell's less the perfect cell's, with its electrons exchanged at the valence band's top and no reservoir for its atoms. Its nearest atoms are in Å from its middle. An atom's moment is the spin in its share of the cell, which can be a neighbour's dangling bond's. A small v is a vacancy.", "notes_with_values_in_HSE06_unless_they_name_another_method": ["At charges of +5 and above the search is much less sure in this polar host. In HSE06, like defects in polar HfO₂ and Hf₀.₅Zr₀.₅O₂ differed there by up to 2 eV.", "Some of these results are doubtful; see the notes after them."], "band_gap_eV": {"HSE06": 5.58, "PBE0": 6.35, "r2SCAN": 4.47}, "stable_charges_in_HSE06": [1, 0, -1, -3, -4], "charge_transition_levels": [{"transition": "(+1/0)", "above_valence_band_eV": {"HSE06": 4.64, "PBE0": 5.03, "r2SCAN": 3.94, "r2SCAN_in_the_large_cell": 3.94}, "below_conduction_band_in_HSE06_eV": 0.94}, {"transition": "(0/-1)", "above_valence_band_eV": {"HSE06": 5.07, "PBE0": 5.48, "r2SCAN": 4.22, "r2SCAN_in_the_large_cell": 4.22}, "below_conduction_band_in_HSE06_eV": 0.51}, {"transition": "(-1/-3)", "above_valence_band_eV": {"HSE06": 5.14, "PBE0": 5.54, "r2SCAN": 4.35, "r2SCAN_in_the_large_cell": 4.33}, "below_conduction_band_in_HSE06_eV": 0.44}, {"transition": "(-3/-4)", "above_valence_band_eV": {"HSE06": 5.43, "PBE0": 5.83, "r2SCAN": 4.63, "r2SCAN_in_the_large_cell": 4.66}, "below_conduction_band_in_HSE06_eV": 0.15}], "levels_of_metastable_charges_between": [{"transition": "(-1/-2)", "above_valence_band_eV": {"HSE06": 5.23, "PBE0": 5.63, "r2SCAN": 4.44, "r2SCAN_in_the_large_cell": 4.39}, "below_conduction_band_in_HSE06_eV": 0.35}, {"transition": "(-2/-3)", "above_valence_band_eV": {"HSE06": 5.06, "PBE0": 5.45, "r2SCAN": 4.26, "r2SCAN_in_the_large_cell": 4.26}, "below_conduction_band_in_HSE06_eV": 0.53}], "states": [{"method": "HSE06", "charge": 1, "stable_for_fermi_levels_eV": [0.0, 4.64], "net_spin_μB": 0, "structure": "One Ta lies on a 7-fold site of Hf, with 7 O at 1.92 to 2.20 Å.", "energy_eV": {"HSE06": 5787.66}, "of_which_Kumagai_Oba_correction_eV": 0.007, "nearest_atoms": ["Ta 0.00 0.00 0.00", "O -0.86 1.58 -0.66", "O 0.96 -1.29 -1.22", "O 0.48 0.98 1.72", "O -1.31 -0.96 1.23", "O 1.69 0.97 -0.66", "O -1.56 -0.95 -1.22", "O 1.24 -1.32 1.24"]}, {"method": "HSE06", "charge": 0, "stable_for_fermi_levels_eV": [4.64, 5.07], "net_spin_μB": 1, "structure": "One Ta lies on a 7-fold site of Hf, with 7 O at 2.04 to 2.26 Å. Its largest moments, in μB, are 0.68 on Ta.", "energy_eV": {"HSE06": 5792.301}, "of_which_Kumagai_Oba_correction_eV": 0, "nearest_atoms": ["Ta 0.00 0.00 0.00", "O -0.93 -1.64 -0.77", "O 0.47 -0.97 1.73", "O 1.00 1.32 -1.28", "O 1.68 -1.03 -0.77", "O -1.41 0.96 1.26", "O 1.21 1.39 1.25", "O -1.60 0.98 -1.27"]}, {"method": "HSE06", "charge": -1, "stable_for_fermi_levels_eV": [5.07, 5.14], "net_spin_μB": 2, "structure": "One Ta lies on a 7-fold site of Hf, with 7 O at 2.11 to 2.30 Å. Its largest moments, in μB, are 1.24 on Ta.", "energy_eV": {"HSE06": 5797.375}, "of_which_Kumagai_Oba_correction_eV": 0.136, "nearest_atoms": ["Ta 0.00 0.00 0.00", "O 0.49 1.04 1.76", "O -0.96 1.73 -0.74", "O -1.48 -0.93 1.27", "O 1.70 1.09 -0.80", "O 1.08 -1.41 -1.26", "O 1.19 -1.38 1.30", "O -1.64 -0.98 -1.28"], "next_state_found": {"method": "HSE06", "higher_by_eV": {"HSE06": 0.18}, "net_spin_μB": 0, "structure": "One Ta lies 0.36 Å from a 7-fold site of Hf, with 7 O at 1.97 to 2.80 Å."}}, {"method": "HSE06", "charge": -2, "stable_for_fermi_levels_eV": null, "net_spin_μB": 1, "structure": "One Ta lies 0.50 Å from a 7-fold site of Hf, with 6 O at 2.06 to 2.36 Å. Of the host's other atoms, these have drawn together: O–Zr from 3.23 to 2.51 Å. Its largest moments, in μB, are 0.61 on Ta.", "energy_eV": {"HSE06": 5802.606}, "of_which_Kumagai_Oba_correction_eV": 0.394}, {"method": "HSE06", "charge": -3, "stable_for_fermi_levels_eV": [5.14, 5.43], "net_spin_μB": 0, "structure": "One Ta lies 0.71 Å from a 7-fold site of Hf, with 6 O at 2.02 to 2.82 Å. Of the host's other atoms, these have drawn together: O–Hf from 3.45 to 2.50 Å.", "energy_eV": {"HSE06": 5807.663}, "of_which_Kumagai_Oba_correction_eV": 0.774, "nearest_atoms": ["Ta 0.00 0.00 0.00", "O 1.37 0.50 -1.40", "O -1.12 1.13 -1.30", "O 0.09 0.14 2.09", "O 1.04 -1.80 0.72", "O -1.55 -1.44 0.73", "O -2.23 1.17 1.27", "O 1.03 -2.05 -1.89"], "next_state_found": {"method": "HSE06", "higher_by_eV": {"HSE06": 0.25}, "net_spin_μB": 0, "structure": "One Ta lies 0.60 Å from a 7-fold site of Hf, with 6 O at 1.99 to 2.53 Å and 1 Hf at 2.89 Å. Of the host's other atoms, these have drawn together: Zr–O from 3.23 to 2.61 Å and O–Hf from 3.45 to 2.68 Å."}}, {"method": "HSE06", "charge": -4, "stable_for_fermi_levels_eV": [5.43, 5.58], "net_spin_μB": 1, "structure": "One Ta lies 0.59 Å from a 7-fold site of Hf, with 6 O at 2.10 to 2.50 Å. Of the host's other atoms, these have drawn together: O–Zr from 3.23 to 2.63 Å, Zr–O from 3.23 to 2.65 Å and O–Hf from 3.45 to 2.72 Å. Its largest moments, in μB, are 0.67 on Ta.", "energy_eV": {"HSE06": 5813.097}, "of_which_Kumagai_Oba_correction_eV": 1.238, "nearest_atoms": ["Ta 0.00 0.00 0.00", "O 0.02 0.28 2.08", "O 1.25 0.84 -1.48", "O -1.30 0.92 -1.40", "O 0.90 -1.80 0.92", "O -1.72 -1.32 0.89", "O 0.79 -1.72 -1.63"], "next_state_found": {"method": "HSE06", "higher_by_eV": {"HSE06": 0.05}, "net_spin_μB": 1, "structure": "One Ta lies 0.65 Å from a 7-fold site of Hf, with 6 O at 2.10 to 2.59 Å, 1 Hf at 2.92 Å and 1 Zr at 2.94 Å. Of the host's other atoms, these have drawn together: O–Zr from 3.23 to 2.60 Å and O–Hf from 3.45 to 2.62 Å. Its largest moments, in μB, are 0.64 on Ta."}}, {"method": "HSE06", "charge": -5, "stable_for_fermi_levels_eV": null, "net_spin_μB": 0, "structure": "One Ta lies 0.66 Å from a 7-fold site of Hf, with 6 O at 2.09 to 2.65 Å and 1 Hf at 2.89 Å. Of the host's other atoms, these have drawn together: O–Zr from 3.23 to 2.64 Å, Zr–O from 3.23 to 2.65 Å and O–Hf from 3.45 to 2.65 Å.", "energy_eV": {"HSE06": 5818.675}, "of_which_Kumagai_Oba_correction_eV": 1.857}, {"method": "HSE06", "charge": -6, "stable_for_fermi_levels_eV": null, "net_spin_μB": 1, "structure": "One Ta lies 0.72 Å from a 7-fold site of Hf, with 5 O at 2.06 to 2.28 Å. Of the host's other atoms, these have drawn together: O–Hf from 3.45 to 2.49 Å and O–Hf from 3.45 to 2.48 Å. Its largest moments, in μB, are 0.38 on Zr and 0.20 on Hf.", "energy_eV": {"HSE06": 5824.359}, "of_which_Kumagai_Oba_correction_eV": 2.52}, {"method": "HSE06", "charge": -7, "stable_for_fermi_levels_eV": null, "net_spin_μB": 0, "structure": "One Ta lies 0.71 Å from a 7-fold site of Hf, with 5 O at 2.08 to 2.28 Å. Of the host's other atoms, these have drawn together: O–Zr from 3.23 to 2.66 Å, O–Hf from 3.45 to 2.53 Å and O–Hf from 3.45 to 2.52 Å.", "energy_eV": {"HSE06": 5830.068}, "of_which_Kumagai_Oba_correction_eV": 3.254}, {"method": "HSE06", "charge": -8, "stable_for_fermi_levels_eV": null, "net_spin_μB": 1, "structure": "One Ta lies 0.73 Å from a 7-fold site of Hf, with 5 O at 2.07 to 2.31 Å. Of the host's other atoms, these have drawn together: Zr–O from 3.23 to 2.61 Å, O–Hf from 3.45 to 2.54 Å and O–Hf from 3.45 to 2.49 Å. Of the host's other atoms, these have drawn apart: Hf–O from 2.13 to 2.79 Å. Its largest moments, in μB, are 0.33 on Zr and 0.29 on Zr.", "energy_eV": {"HSE06": 5836.193}, "of_which_Kumagai_Oba_correction_eV": 4.139}], "search": {"charges_tried": [-8, -7, -6, -5, -4, -3, -2, -1, 0, 1, 2, 3], "r2SCAN_relaxations_in_the_small_cell": 665, "r2SCAN_relaxations_in_the_main_cell": 71, "HSE06_relaxations": 32}, "host_crystal": {"lattice": "relaxed in r²SCAN", "primitive_cell_Å": ["0.0000 5.0513 0.0000", "-0.0078 0.0000 5.0786", "5.2656 0.0000 -0.0080"], "atoms_Å": ["Hf 0.1747 1.1744 0.0010", "Zr 5.1052 3.8692 2.5347", "Zr 2.4724 1.1821 2.5387", "Hf 2.8075 3.8769 -0.0031", "O 0.6838 2.1651 1.8207", "O 4.5383 2.8609 4.3656", "O 1.9054 2.1904 4.3696", "O 3.3166 2.8862 1.8166", "O 1.2180 4.8622 3.8199", "O 4.0558 0.1906 1.2611", "O 1.4230 4.8608 1.2651", "O 3.8508 0.1891 3.8159"], "static_permittivity_in_r2SCAN_xx_yy_zz": [20.5, 25.8, 24.5], "supercells": {"small": {"atoms": 96, "nearest_image_Å": 10.5}, "main": {"atoms": 144, "nearest_image_Å": 12.5, "matrix": [[-2, 1, -1], [1, -2, -1], [-1, -2, 1]], "k_point": [0.188, 0.187, -0.25]}, "large": {"atoms": 312, "nearest_image_Å": 16}}}, "notes_on_the_results": {"notes_with_values_in_HSE06_unless_they_name_another_method": ["Ta_Hf(-3) has more electrons than such parts usually hold, near the conduction band, so some may be the host's own.", "Ta_Hf(-4) has more electrons than such parts usually hold, near the conduction band, so some may be the host's own.", "In HSE06 the host traps a hole by itself, 0.34 eV from the band's edge, so a further one that a defect holds no more than 0.05 eV deeper isn't counted."]}, "run_times": ["search of many r²SCAN relaxations, four at a time, in the small cell, 12 runs (96 atoms): 1,205 to 4,122 s each on 16 vCPUs (AMD EPYC).", "r²SCAN relaxation, in the main cell, 72 runs: 67 to 685 s each on 8 vCPUs (AMD EPYC, Intel Xeon).", "HSE06 band edges, in the primitive cell (12 atoms): 27 s on 32 vCPUs (AMD EPYC).", "r²SCAN band edges, in the primitive cell, 2 runs (12 atoms): 9 to 48 s each on 32 vCPUs (AMD EPYC).", "HSE06 relaxation, in the main cell, 33 runs: 7 to 30 s each on one H100.", "r²SCAN relaxation, in the large cell: 78 s on 32 vCPUs (AMD EPYC).", "r²SCAN relaxation, in the large cell, 10 runs: 7 to 22 s each on one H100.", "PBE0 relaxation, in the main cell, 12 runs: 6 to 15 s each on one H100.", "PBE0 band edges, in the primitive cell (12 atoms): 24 s on 32 vCPUs (AMD EPYC)."]}